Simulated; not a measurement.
{"formula": "ZnFe2AsO4", "space_group": "C2/c", "property": "relaxed structure and formation energy", "method": {"name": "r²SCAN+U (U = 2.5 eV on Fe)", "program": "dft", "known_error": "On oxides and halides with a U in our tests, it missed measured formation enthalpies by 0.03 eV per atom and volumes by 1% on average. Its competing phases and elements may have used any of our builds. Put on one zero, their energies agreed within 0.13 meV per atom in nine of ten, but about one magnetic run in fifty ended in another state."}, "notes": ["A learned potential took the relaxation's first steps, and DFT finished it. No distortion of lower symmetry was looked for, except any that an order of spins or orbitals brings, so the crystal may be unstable against one.", "The hull is built from a list of measured and predicted phases of these elements, in the same method. Most of those were relaxed by a learned potential and then loosely by DFT, which in a few left the potential's cell as it was.", "The energies of the metals with a U, and of O₂, F₂ and Cl₂, each have a shift that is fitted to measured formation enthalpies.", "A label such as Fe1 counts that element's sites, in the structure's order.", "The formation energy is relative to hcp Zn, Fe's fitted energy, black As (not its usual form) and O₂'s fitted energy.", "Our list of phases has no other structure of this formula, so none was compared.", "r²SCAN+U can choose the wrong magnetic order, or give one to a crystal that really has none."], "caution": "Some of these results are doubtful; see the notes after them.", "values": {"formation_energy_eV_per_atom": -1.103, "energy_above_hull_meV_per_atom": 389, "band_gap_eV": 0.0, "states_at_fermi_level_per_eV_per_atom": 0.03, "unenhanced_sommerfeld_coefficient_mJ_per_K2_per_mol_of_atoms": 0.06, "density_g_per_cm3": 5.77, "volume_Å3_per_atom": 11.38, "magnetic_order": "antiferromagnetic", "kind_of_order_is_decided_in_this_method": true, "net_moment_μB_per_formula_unit": 0.0, "dimensions_of_bonding": 3, "is_polar": false, "nearest_neighbours_Å": {"Zn–O": 1.87, "Fe–O": 2.01, "As–O": 2.12}, "neighbours": {"Zn": "4 O (2 at 1.87 and 2 at 2.46 Å, the nearest two 180° apart) [ZnO₄, flat, with angles of 86, 94 and 180°; 2 more O at 2.77 Å]", "Fe1": "6 O (2 at 2.01, 2 at 2.15 and 2 at 2.28 Å) [FeO₆ octahedron, uneven bonds, angles 79 to 101°]", "Fe2": "6 O (2 at 2.08, 2 at 2.24 and 2 at 2.37 Å) [FeO₆ octahedron, uneven bonds, angles 76 to 104°]", "As": "4 O (2 at 2.12 and 2 at 2.13 Å) [AsO₄ square]", "O1": "1 Zn at 1.87 Å, 1 As at 2.13 Å and 3 Fe (1 at 2.24, 1 at 2.28 and 1 at 2.37 Å)", "O2": "3 Fe (1 at 2.01, 1 at 2.08 and 1 at 2.15 Å), 1 As at 2.12 Å and 1 Zn at 2.46 Å"}, "shortest_distances_of_other_pairs_Å": {"Zn–Fe": 3.0, "Fe–Fe": 3.0, "Zn–Zn": 3.53}, "lowest_mixture_of_other_formulas": [{"formula": "ZnFe2O4", "space_group": "Fd-3m", "share_of_atoms": 0.875, "formation_energy_eV_per_atom": -1.705, "structure_is_from": "the Materials Project"}, {"formula": "As", "share_of_atoms": 0.125}], "energy_above_that_mixture_meV_per_atom": 389}, "structure": {"cell": {"a": 8.194, "b": 8.766, "c": 6.037, "beta": 122.92}, "sites": [["Zn", "4c", 0.25, 0.25, 0], ["Fe", "4a", 0, 0, 0], ["Fe", "4d", 0.25, 0.25, 0.5], ["As", "4b", 0, 0.5, 0], ["O", "8f", 0.0366, 0.2588, 0.0343], ["O", "8f", 0.2067, 0.0224, 0.3865]], "relaxed_in": "r²SCAN+U (U = 2.5 eV on Fe)", "before_relaxation": {"source": "a calculated one from the Alexandria database", "space_group": "C2/c", "cell": {"a": 8.311, "b": 8.813, "c": 6.192, "beta": 123.65}, "sites": [["Zn", "4c", 0.25, 0.25, 0], ["Fe", "4a", 0, 0, 0], ["Fe", "4d", 0.25, 0.25, 0.5], ["As", "4b", 0, 0.5, 0], ["O", "8f", 0.0382, 0.2575, 0.0406], ["O", "8f", 0.2068, 0.0175, 0.3912]]}}, "notes_on_the_results": {"notes": ["The states at the Fermi level are averaged over about 0.1 eV. Its bands overlap so little that this average may be what gives it most of them, so they and the Sommerfeld coefficient are only rough.", "Through its 4 O, Zn shares edges with 2 Fe and 2 As, and corners with 8 Fe. Through its 6 O, Fe1 shares edges with 2 Zn and 6 Fe, and corners with 2 Zn and 6 As. Through its 6 O, Fe2 shares edges with 6 Fe and 2 As, and corners with 6 Zn and 2 As. Through its 4 O, As shares edges with 2 Zn and 2 Fe, and corners with 8 Fe.", "Occupations of the d shells' natural orbitals, out of 1 for each spin, with U = 2.5 eV on Fe: Fe1, majority 1.00 × 3, 0.99, 0.98 and minority 0.97, 0.16, 0.08, 0.05, 0.04; Fe2, majority 1.00 × 3, 0.99 × 2 and minority 0.98, 0.14, 0.06 × 2, 0.04.", "The electrons with a U may settle in several states, and this is the lowest that a search found in this cell.", "It has no gap, as the valence and conduction bands overlap, by at least 0.19 eV.", "The crystal comes out as a metal with its U, which suits insulators: a U favours moments, and an order of charges or orbitals that would open a gap can be missed."]}, "run_times": {"relaxation_and_ground_state": ["The learned potential PET-OMat, first guess at the structure, which DFT may not use (16 atoms): 10 s on 4 vCPUs (AMD EPYC).", "r²SCAN+U single point, 6 runs (16 atoms): from 22 s (60 k-points, spin-polarised) to 31 s (36 k-points, spin-polarised, light settings) on 4 vCPUs (AMD EPYC), summing to 2.7 min.", "r²SCAN+U single point, 18 runs (spin-polarised): from 11 s (16 atoms, 160 k-points, light settings) to 62 s (16 atoms, 480 k-points) on 16 vCPUs (AMD EPYC), summing to 7.8 min.", "r²SCAN+U search for the lowest filling of the orbitals, 2 runs (16 atoms, 18 k-points, spin-polarised, light settings): 36 to 88 s each on 4 vCPUs (AMD EPYC).", "r²SCAN+U relaxation, 3 runs (16 atoms, spin-polarised): from 40 s (6×6×6 k-mesh, 7 steps) to 2.0 min (480 k-points, 8 steps) on 16 vCPUs (AMD EPYC), summing to 3.9 min.", "r²SCAN+U single point with band energies, 3 runs (16 atoms, 480 k-points, spin-polarised): from 53 s (bands at 60 k-points) to 2.0 min (bands at 610 k-points) on 16 vCPUs (AMD EPYC), summing to 3.9 min.", "Together these used 4.5 vCPU-hours."]}}